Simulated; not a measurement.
{"formula": "Li5BiSi2O8", "space_group": "C2", "property": "refractive index and optical absorption", "method": {"name": "r²SCAN by independent particles, moved to HSE06's gap, without excitons, local fields, phonons or spin–orbit coupling", "program": "dft", "known_error": "In our tests on 54 crystals with direct gaps over 1.2 eV, it missed the refractive index measured below the gap by 3% on average, while Abbe numbers were about a quarter too high, and absorption near the edge was often only half the measured."}, "notes": ["If p, d or f levels of Bi form a band edge, spin–orbit coupling mixes them, which can shrink the spread between polarisations.", "The onsets share the error of HSE06's gap. In our tests on 56 compounds of Tl, Pb or Bi, HSE06 without spin–orbit coupling missed the measured gap by 0.5 eV on average, and was usually too wide.", "Coordinates of k are in the reciprocal axes of the conventional cell.", "The remaining notes are on the crystal's structure and ground state.", "With spin–orbit coupling a gap in r²SCAN is usually too narrow, so it needn't be nearer the real one than the gap without."], "caution": "Some of these results are doubtful; see the notes after them.", "values": {"refractive_index_at_long_wavelengths": 1.8, "electronic_permittivity": 3.24, "refractive_index_at_589_nm": 1.85, "refractive_index_at_589_nm_by_polarisation": {"at 11° from c": 1.82, "at 13° from a": 1.86, "along b": 1.87}, "birefringence_at_long_wavelengths": 0.043, "birefringence_at_589_nm": 0.05, "abbe_number": 22, "onset_of_direct_absorption_at_1_per_μm_eV": 3.97, "onset_above_band_gap_eV": 0.13, "onset_of_direct_absorption_at_10_per_μm_eV": 4.12, "direct_absorption_at_589_nm_per_μm": 0, "efficiency_of_an_ideal_solar_cell_0.5_μm_thick_by_direct_absorption_percent": 0.0}, "structure": {"cell": {"a": 7.402, "b": 7.753, "c": 6.378, "beta": 91.45}, "sites": [["Li", "2a", 0, 0, 0], ["Li", "2a", 0, 0.3498, 0], ["Li", "2b", 0, 0.3857, 0.5], ["Li", "4c", 0.1763, 0.6648, 0.7823], ["Bi", "2b", 0, 0.9929, 0.5], ["Si", "4c", 0.1698, 0.6666, 0.2378], ["O", "4c", 0.0313, 0.8349, 0.2179], ["O", "4c", 0.0368, 0.5019, 0.2463], ["O", "4c", 0.1893, 0.1639, 0.9503], ["O", "4c", 0.2215, 0.1955, 0.5296]], "relaxed_in": "r²SCAN", "starting_structure": "a calculated one from the Materials Project"}, "ground_state": {"method": "r²SCAN", "program": "dft", "energy_above_hull_meV_per_atom": 79, "magnetic_order": "none"}, "notes_on_the_results": {"notes": ["Every transition is moved up by 0.65 eV, which makes the least direct gap 3.97 eV, as in HSE06. The band gap in HSE06 is 3.84 eV, and without phonons nothing is absorbed between the two.", "The transition across r²SCAN's least direct gap, at the zone-boundary point k = (0, 1, 0.5), is allowed: its Kane energy 2|p|²/m is 1.27 eV, as a mean over polarisations.", "Some polarisation reaches 1 per μm at 3.97 eV, and at 4.42 eV all of them do, a spread of 0.45 eV. The first polarisation lies nearly perpendicular to the bc plane and the last at 15° from c, 78° apart.", "Up to 11 eV, the mean ε₂, smoothed by 0.1 eV, has 7 peaks, of which the lowest in energy and the most prominent are 1.9 at 4.5 eV, 2.3 at 6.2 eV, 2.3 at 7.7 eV and 2.4 at 10.2 eV.", "Spin–orbit coupling, which is left out, narrows the least direct gap by 0.54 eV, and may move the onsets by as much.", "The remaining notes are on the crystal's structure and ground state.", "Without spin–orbit coupling, a wide gap in r²SCAN of an oxide of Bi is typically within about 10% of the measured edge of absorption."]}, "run_times": {"this_property": ["HSE06 single point with band energies (16 atoms, 32 k-points, bands at 4 k-points): 26 s on 16 vCPUs (Intel Xeon).", "r²SCAN single point with independent-particle optics (16 atoms, 96 k-points, 48-point k-mesh for the optics, 86 bands, k·p interpolation between the k-points): 37 s on 4 vCPUs (Intel Xeon).", "r²SCAN single point with independent-particle optics (16 atoms, 96 k-points, 1 k-point for the optics, 24 empty bands): 19 s on 4 vCPUs (Intel Xeon).", "Together these used 11 vCPU-minutes."]}}